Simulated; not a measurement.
{"formula": "InAlN2", "space_group": "I-42d", "property": "self-trapping of a carrier as a small polaron", "of": {"carrier": "hole"}, "method": {"name": "r²SCAN supercell at one k-point, searched from several distortions in PBEsol, with the carrier's self-interaction avoided by taking its energy from an orbital of the distorted, neutral cell and its forces from a run with a twentieth of it, and corrected for the cell's size", "program": "VASP 6.6.1, with our DFT code for the permittivities, and pydefect 0.10.1 for the correction", "known_error": "In 34 cases in oxides and halides, of which only three were free holes, it agreed with measurement on whether a carrier traps itself."}, "notes": ["A starting distortion around a single atom was calculated for N, and for no other element.", "The remaining notes are on the crystal's structure and ground state.", "The gap in r²SCAN is typically 20 to 30% too narrow, by our tests."], "structure": {"cell": {"a": 4.707, "c": 9.184}, "sites": [["In", "4a", 0, 0, 0], ["Al", "4b", 0, 0, 0.5], ["N", "8d", 0.2985, 0.25, 0.125]], "relaxed_in": "r²SCAN", "starting_structure": "a calculated one from the Alexandria database"}, "values": {"trapping_energy_eV": 0.0}, "ground_state": {"method": "r²SCAN", "program": "our DFT code", "energy_above_hull_meV_per_atom": 35, "magnetic_order": "none"}, "notes_on_the_results": {"notes": ["The supercell has 80 atoms, and its images lie 10.3 Å apart. In that cell, at one mean-value k-point, away from Γ, VASP relaxed one starting distortion with PBEsol, and then with r²SCAN the lowest that stayed localised. In r²SCAN, at that k-point, the undistorted cell's highest filled orbital is 84% on N and 12% on In, counting only what lies within spheres about the atoms.", "No self-trapped hole was found. Held on a single N (one with 2 Al and 2 In neighbours), it costs 0.18 eV more than a free hole at the valence-band top, and is on the verge of spreading out. So the trapping energy is given as 0. A large polaron, wider than the cell, isn't ruled out.", "The remaining notes are on the crystal's structure and ground state.", "Another structure of this formula, one from the Materials Project in space group Pna2_1, lies 22 meV per atom below the crystal."]}, "run_times": {"this_property": ["Our DFT code, r²SCAN single point (8 atoms, 5×5×5 k-mesh): 5 s on 4 vCPUs (AMD EPYC).", "Our DFT code, r²SCAN DFPT Γ-point phonons, permittivity and Born charges with their ground state (8 atoms, 128 k-points, further k-points of its own for the field's response): 21 s on 16 vCPUs (AMD EPYC).", "pydefect, finite-size charge corrections, 2 runs: 2 s each on 4 vCPUs (AMD EPYC)."]}}